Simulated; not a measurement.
{"formula": "CaSeO3", "space_group": "P2_1/c", "property": "shifts of the vibrations at Γ with pressure", "method": {"name": "harmonic modes at Γ, from force constants by perturbation theory in r²SCAN, in cells with 2% less and more volume, with the shape and atoms relaxed", "program": "The DFT code, with our own scripts for the modes and their slopes", "known_error": "In our tests on 14 insulators without moments, half of 62 measured slopes, all under 10 cm⁻¹ per GPa, were met within 0.4, and nine in ten within 1.1."}, "notes": ["A Grüneisen parameter is −d ln ν/d ln V, and a slope is that times the frequency over the bulk modulus, both at zero pressure and 0 K.", "In our tests, two codes' Grüneisen parameters differed by up to 0.15 for lines above 170 cm⁻¹, and mostly by up to 0.4 for those from 90 to 150, and none under 90 was compared. For a line near 90 cm⁻¹ that pressure softens fast, they were −5.9 and −4.4.", "Polar modes are taken at their transverse frequencies.", "The cell's angles change too, so the axes' changes needn't add up to the volume's.", "The remaining notes are on the crystal's structure and ground state.", "The gap in r²SCAN is typically 20 to 30% too narrow, by our tests."], "caution": "The crystal's structure or ground state is in some doubt; see the notes after the results.", "values": {"highest_mode_slope_cm-1_per_GPa": 4.7, "highest_mode_gruneisen_parameter": 0.33, "least_gruneisen_parameter_of_modes_from_50_cm-1": 0.2, "modes": [{"frequency_cm-1": 90, "symmetry": "Bg", "allowed_in": "Raman", "gruneisen_parameter": 0.3, "slope_cm-1_per_GPa": 0.4, "kinetic_energy_and_motion": "Se 49%, O 32%, Ca 19%; shifts SeO₃ groups"}, {"frequency_cm-1": 101, "symmetry": "Ag", "allowed_in": "Raman", "gruneisen_parameter": 0.7, "slope_cm-1_per_GPa": 1.2, "kinetic_energy_and_motion": "Se 47%, O 37%, Ca 16%; shifts SeO₃ groups"}, {"frequency_cm-1": 113, "symmetry": "Bu", "allowed_in": "infrared", "gruneisen_parameter": 2.4, "slope_cm-1_per_GPa": 4.7, "kinetic_energy_and_motion": "Se 44%, O 36%, Ca 20%"}, {"frequency_cm-1": 114, "symmetry": "Au", "allowed_in": "infrared", "gruneisen_parameter": 1.1, "slope_cm-1_per_GPa": 2.2, "kinetic_energy_and_motion": "Se 48%, O 26%, Ca 26%; shifts SeO₃ groups"}, {"frequency_cm-1": 119, "symmetry": "Ag", "allowed_in": "Raman", "gruneisen_parameter": 0.8, "slope_cm-1_per_GPa": 1.6, "kinetic_energy_and_motion": "Se 57%, O 25%, Ca 19%; shifts SeO₃ groups"}, {"frequency_cm-1": 120, "symmetry": "Bg", "allowed_in": "Raman", "gruneisen_parameter": 1.7, "slope_cm-1_per_GPa": 3.4, "kinetic_energy_and_motion": "O 68%, Se 23%; turns SeO₃ groups"}, {"frequency_cm-1": 124, "symmetry": "Au", "allowed_in": "infrared", "gruneisen_parameter": 0.5, "slope_cm-1_per_GPa": 1.0, "kinetic_energy_and_motion": "Ca 63%, O 33%"}, {"frequency_cm-1": 125, "symmetry": "Au", "allowed_in": "infrared", "gruneisen_parameter": 1.0, "slope_cm-1_per_GPa": 2.1, "kinetic_energy_and_motion": "Se 48%, O 43%; shifts SeO₃ groups"}, {"frequency_cm-1": 135, "symmetry": "Ag", "allowed_in": "Raman", "gruneisen_parameter": 1.5, "slope_cm-1_per_GPa": 3.5, "kinetic_energy_and_motion": "Se 65%, O 28%; shifts SeO₃ groups"}, {"frequency_cm-1": 136, "symmetry": "Bg", "allowed_in": "Raman", "gruneisen_parameter": 0.6, "slope_cm-1_per_GPa": 1.3, "kinetic_energy_and_motion": "Se 50%, O 34%, Ca 16%; shifts SeO₃ groups"}, {"frequency_cm-1": 145, "symmetry": "Bg", "allowed_in": "Raman", "gruneisen_parameter": 1.7, "slope_cm-1_per_GPa": 4.2, "kinetic_energy_and_motion": "Se 53%, Ca 26%, O 21%; shifts SeO₃ groups"}, {"frequency_cm-1": 149, "symmetry": "Bu", "allowed_in": "infrared", "gruneisen_parameter": 0.2, "slope_cm-1_per_GPa": 0.5, "kinetic_energy_and_motion": "O 66%, Ca 19%, Se 15%"}, {"frequency_cm-1": 165, "symmetry": "Ag", "allowed_in": "Raman", "gruneisen_parameter": 1.6, "slope_cm-1_per_GPa": 4.5, "kinetic_energy_and_motion": "Ca 68%, O 27%"}, {"frequency_cm-1": 166, "symmetry": "Au", "allowed_in": "infrared", "gruneisen_parameter": 2.3, "slope_cm-1_per_GPa": 6.6, "kinetic_energy_and_motion": "O 66%, Se 23%"}, {"frequency_cm-1": 172, "symmetry": "Ag", "allowed_in": "Raman", "gruneisen_parameter": 2.14, "slope_cm-1_per_GPa": 6.3, "kinetic_energy_and_motion": "O 70%, Ca 24%; turns SeO₃ groups"}, {"frequency_cm-1": 173, "symmetry": "Bg", "allowed_in": "Raman", "gruneisen_parameter": 3.08, "slope_cm-1_per_GPa": 9.1, "kinetic_energy_and_motion": "O 80%, Ca 18%; turns SeO₃ groups"}, {"frequency_cm-1": 183, "symmetry": "Bu", "allowed_in": "infrared", "gruneisen_parameter": 1.72, "slope_cm-1_per_GPa": 5.4, "kinetic_energy_and_motion": "O 42%, Ca 40%, Se 18%"}, {"frequency_cm-1": 189, "symmetry": "Ag", "allowed_in": "Raman", "gruneisen_parameter": 1.0, "slope_cm-1_per_GPa": 3.2, "kinetic_energy_and_motion": "Ca 49%, O 42%"}, {"frequency_cm-1": 204, "symmetry": "Au", "allowed_in": "infrared", "gruneisen_parameter": 1.0, "slope_cm-1_per_GPa": 3.5, "kinetic_energy_and_motion": "Ca 62%, O 26%"}, {"frequency_cm-1": 209, "symmetry": "Bu", "allowed_in": "infrared", "gruneisen_parameter": 1.33, "slope_cm-1_per_GPa": 4.7, "kinetic_energy_and_motion": "O 59%, Ca 21%, Se 20%; turns SeO₃ groups"}, {"frequency_cm-1": 213, "symmetry": "Ag", "allowed_in": "Raman", "gruneisen_parameter": 1.97, "slope_cm-1_per_GPa": 7.2, "kinetic_energy_and_motion": "Ca 47%, O 33%, Se 21%"}, {"frequency_cm-1": 223, "symmetry": "Au", "allowed_in": "infrared", "gruneisen_parameter": 1.17, "slope_cm-1_per_GPa": 4.5, "kinetic_energy_and_motion": "O 68%, Se 23%; turns SeO₃ groups"}, {"frequency_cm-1": 226, "symmetry": "Bg", "allowed_in": "Raman", "gruneisen_parameter": 2.11, "slope_cm-1_per_GPa": 8.2, "kinetic_energy_and_motion": "Ca 67%, O 22%"}, {"frequency_cm-1": 230, "symmetry": "Bg", "allowed_in": "Raman", "gruneisen_parameter": 0.94, "slope_cm-1_per_GPa": 3.7, "kinetic_energy_and_motion": "O 52%, Ca 28%, Se 20%; turns SeO₃ groups"}, {"frequency_cm-1": 241, "symmetry": "Au", "allowed_in": "infrared", "gruneisen_parameter": 1.53, "slope_cm-1_per_GPa": 6.3, "kinetic_energy_and_motion": "O 46%, Ca 42%"}, {"frequency_cm-1": 243, "symmetry": "Ag", "allowed_in": "Raman", "gruneisen_parameter": 1.62, "slope_cm-1_per_GPa": 6.7, "kinetic_energy_and_motion": "Ca 46%, O 43%"}, {"frequency_cm-1": 245, "symmetry": "Bu", "allowed_in": "infrared", "gruneisen_parameter": 1.57, "slope_cm-1_per_GPa": 6.6, "kinetic_energy_and_motion": "Ca 68%, O 18%"}, {"frequency_cm-1": 252, "symmetry": "Bg", "allowed_in": "Raman", "gruneisen_parameter": 1.48, "slope_cm-1_per_GPa": 6.4, "kinetic_energy_and_motion": "Ca 82%"}, {"frequency_cm-1": 253, "symmetry": "Bu", "allowed_in": "infrared", "gruneisen_parameter": 1.35, "slope_cm-1_per_GPa": 5.8, "kinetic_energy_and_motion": "Ca 70%, O 27%"}, {"frequency_cm-1": 265, "symmetry": "Au", "allowed_in": "infrared", "gruneisen_parameter": 1.57, "slope_cm-1_per_GPa": 7.1, "kinetic_energy_and_motion": "Ca 49%, O 48%"}, {"frequency_cm-1": 269, "symmetry": "Bg", "allowed_in": "Raman", "gruneisen_parameter": 1.59, "slope_cm-1_per_GPa": 7.3, "kinetic_energy_and_motion": "O 70%, Ca 28%; turns SeO₃ groups"}, {"frequency_cm-1": 273, "symmetry": "Ag", "allowed_in": "Raman", "gruneisen_parameter": 1.6, "slope_cm-1_per_GPa": 7.5, "kinetic_energy_and_motion": "O 78%, Ca 20%; turns SeO₃ groups"}, {"frequency_cm-1": 274, "symmetry": "Bu", "allowed_in": "infrared", "gruneisen_parameter": 1.22, "slope_cm-1_per_GPa": 5.7, "kinetic_energy_and_motion": "O 84%; turns SeO₃ groups"}, {"frequency_cm-1": 345, "symmetry": "Ag", "allowed_in": "Raman", "gruneisen_parameter": 0.55, "slope_cm-1_per_GPa": 3.2, "kinetic_energy_and_motion": "O 91%; bends SeO₃ groups"}, {"frequency_cm-1": 351, "symmetry": "Au", "allowed_in": "infrared", "gruneisen_parameter": 0.63, "slope_cm-1_per_GPa": 3.8, "kinetic_energy_and_motion": "O 89%; bends SeO₃ groups"}, {"frequency_cm-1": 364, "symmetry": "Bg", "allowed_in": "Raman", "gruneisen_parameter": 0.6, "slope_cm-1_per_GPa": 3.7, "kinetic_energy_and_motion": "O 87%; bends SeO₃ groups"}, {"frequency_cm-1": 367, "symmetry": "Bu", "allowed_in": "infrared", "gruneisen_parameter": 0.73, "slope_cm-1_per_GPa": 4.5, "kinetic_energy_and_motion": "O 87%; bends SeO₃ groups"}, {"frequency_cm-1": 400, "symmetry": "Ag", "allowed_in": "Raman", "gruneisen_parameter": 0.65, "slope_cm-1_per_GPa": 4.5, "kinetic_energy_and_motion": "O 88%; bends SeO₃ groups"}, {"frequency_cm-1": 418, "symmetry": "Bg", "allowed_in": "Raman", "gruneisen_parameter": 0.65, "slope_cm-1_per_GPa": 4.6, "kinetic_energy_and_motion": "O 88%; bends SeO₃ groups"}, {"frequency_cm-1": 425, "symmetry": "Bu", "allowed_in": "infrared", "gruneisen_parameter": 0.52, "slope_cm-1_per_GPa": 3.8, "kinetic_energy_and_motion": "O 89%; bends SeO₃ groups"}, {"frequency_cm-1": 430, "symmetry": "Au", "allowed_in": "infrared", "gruneisen_parameter": 0.57, "slope_cm-1_per_GPa": 4.2, "kinetic_energy_and_motion": "O 89%; bends SeO₃ groups"}, {"frequency_cm-1": 435, "symmetry": "Bu", "allowed_in": "infrared", "gruneisen_parameter": 0.39, "slope_cm-1_per_GPa": 2.9, "kinetic_energy_and_motion": "O 84%, Se 16%; bends SeO₃ groups"}, {"frequency_cm-1": 447, "symmetry": "Au", "allowed_in": "infrared", "gruneisen_parameter": 0.54, "slope_cm-1_per_GPa": 4.1, "kinetic_energy_and_motion": "O 87%; bends SeO₃ groups"}, {"frequency_cm-1": 469, "symmetry": "Ag", "allowed_in": "Raman", "gruneisen_parameter": 0.39, "slope_cm-1_per_GPa": 3.1, "kinetic_energy_and_motion": "O 84%, Se 16%; bends SeO₃ groups"}, {"frequency_cm-1": 476, "symmetry": "Bg", "allowed_in": "Raman", "gruneisen_parameter": 0.39, "slope_cm-1_per_GPa": 3.1, "kinetic_energy_and_motion": "O 81%, Se 16%; bends SeO₃ groups"}, {"frequency_cm-1": 686, "symmetry": "Au", "allowed_in": "infrared", "gruneisen_parameter": 0.29, "slope_cm-1_per_GPa": 3.4, "kinetic_energy_and_motion": "O 80%, Se 20%; stretches Se–O antisymmetrically"}, {"frequency_cm-1": 696, "symmetry": "Bu", "allowed_in": "infrared", "gruneisen_parameter": 0.27, "slope_cm-1_per_GPa": 3.2, "kinetic_energy_and_motion": "O 80%, Se 19%; stretches Se–O antisymmetrically"}, {"frequency_cm-1": 710, "symmetry": "Ag", "allowed_in": "Raman", "gruneisen_parameter": 0.39, "slope_cm-1_per_GPa": 4.8, "kinetic_energy_and_motion": "O 83%, Se 17%; stretches Se–O antisymmetrically"}, {"frequency_cm-1": 732, "symmetry": "Bu", "allowed_in": "infrared", "gruneisen_parameter": 0.31, "slope_cm-1_per_GPa": 3.8, "kinetic_energy_and_motion": "O 81%, Se 18%; stretches Se–O antisymmetrically"}, {"frequency_cm-1": 750, "symmetry": "Ag", "allowed_in": "Raman", "gruneisen_parameter": 0.35, "slope_cm-1_per_GPa": 4.5, "kinetic_energy_and_motion": "O 83%, Se 17%; stretches Se–O antisymmetrically"}, {"frequency_cm-1": 752, "symmetry": "Au", "allowed_in": "infrared", "gruneisen_parameter": 0.36, "slope_cm-1_per_GPa": 4.7, "kinetic_energy_and_motion": "O 81%, Se 19%; stretches Se–O antisymmetrically"}, {"frequency_cm-1": 752, "symmetry": "Bg", "allowed_in": "Raman", "gruneisen_parameter": 0.32, "slope_cm-1_per_GPa": 4.1, "kinetic_energy_and_motion": "O 83%, Se 17%; stretches Se–O antisymmetrically"}, {"frequency_cm-1": 770, "symmetry": "Bg", "allowed_in": "Raman", "gruneisen_parameter": 0.41, "slope_cm-1_per_GPa": 5.4, "kinetic_energy_and_motion": "O 83%, Se 17%; stretches Se–O antisymmetrically"}, {"frequency_cm-1": 813, "symmetry": "Ag", "allowed_in": "Raman", "gruneisen_parameter": 0.31, "slope_cm-1_per_GPa": 4.2, "kinetic_energy_and_motion": "O 90%; stretches Se–O symmetrically"}, {"frequency_cm-1": 825, "symmetry": "Bu", "allowed_in": "infrared", "gruneisen_parameter": 0.38, "slope_cm-1_per_GPa": 5.3, "kinetic_energy_and_motion": "O 89%; stretches Se–O"}, {"frequency_cm-1": 827, "symmetry": "Au", "allowed_in": "infrared", "gruneisen_parameter": 0.39, "slope_cm-1_per_GPa": 5.5, "kinetic_energy_and_motion": "O 89%; stretches Se–O symmetrically"}, {"frequency_cm-1": 831, "symmetry": "Bg", "allowed_in": "Raman", "gruneisen_parameter": 0.33, "slope_cm-1_per_GPa": 4.7, "kinetic_energy_and_motion": "O 88%; stretches Se–O"}], "bulk_modulus_GPa": 59, "percent_change_of_axes_for_1_percent_of_volume": {"a": 0.55, "b": 0.19, "c": 0.25}}, "structure": {"cell": {"a": 6.4, "b": 6.795, "c": 8.184, "beta": 127.21}, "sites": [["Ca", "4e", 0.1502, 0.1282, 0.3757], ["Se", "4e", 0.3548, 0.6624, 0.5976], ["O", "4e", 0.0862, 0.6853, 0.9812], ["O", "4e", 0.2108, 0.028, 0.9307], ["O", "4e", 0.3972, 0.5837, 0.8129]], "relaxed_in": "r²SCAN", "starting_structure": "a calculated one from the Materials Project"}, "ground_state": {"method": "r²SCAN", "program": "dft", "energy_above_hull_meV_per_atom": 0, "magnetic_order": "none"}, "notes_on_the_results": {"notes": ["A separate calculation of its harmonic spectrum, by frozen waves, found no imaginary mode at its own wavevectors.", "The remaining notes are on the crystal's structure and ground state.", "Learned potentials relaxed some other structures of this formula and put them higher, and DFT didn't calculate them, so one may still be lower."]}, "run_times": {"this_property": ["r²SCAN relaxation in a fixed cell, 7 runs (20 atoms, 144 k-points): from 15 s (2 steps) to 29 s (6 steps) on 16 vCPUs (AMD EPYC), summing to 2.5 min.", "r²SCAN DFPT Γ-point phonons with their ground state, 3 runs (20 atoms, 36 k-points): 30 to 42 s each on 16 vCPUs (AMD EPYC), summing to 1.8 min.", "Together these used 69 vCPU-minutes."]}}